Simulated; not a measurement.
{"about": "The threshold displacement energy is the least kinetic energy that one atom of a crystal has to be given for a defect to be left behind. It decides which ions and electrons damage the crystal in plasma etching, ion implantation and electron microscopy, and it depends strongly on the direction of the kick.", "case": "O, bonded to 3 Hf, in HfO2 (monoclinic baddeleyite structure), kicked in one direction (about 3° off [−1 0 0], 59° from pointing at a bonded neighbour)", "series": ["Displacing O, bonded to 3 Hf, in HfO2 (monoclinic baddeleyite structure), as the kick's direction (indexed in axes of about 5.1, 5.2 and 5.3 Å, with β = 99°) changes", "Displacing an atom X, bonded to 3 A, in crystals AX2 of the monoclinic baddeleyite structure, with the kick's direction fixed (about 3° off [−1 0 0], 59° from pointing at a bonded neighbour), as the crystal changes"], "method": "Born–Oppenheimer molecular dynamics in r²SCAN, in VASP (plane waves to 400 eV, the PAW files Hf_pv, O_GW_new, the Γ point alone, no spin, and Gaussian smearing of 0.1 eV), in a cell of 192 atoms at the lattice constants of r²SCAN. One atom of the relaxed crystal is given the kick, and our own velocity Verlet integrator moves the atoms on VASP's forces. Friction on the half of the atoms that lie farthest from the kick stands in for the rest of the crystal. A trajectory ends once every atom is back on a site of its own element, though not necessarily its first one, or once the damage has stopped changing. What is left is then relaxed, and counts as damage if an atom is still out of place and the cell lies over 0.5 eV above the perfect one. The kick is raised in strides of 20%, or more while no atom gets far, and the first stride that leaves damage is halved. Where an atom first went over 1.8 bonds and came back, at under two thirds of the threshold, the kicks 9.5% on either side are tried too.", "limits": "The nuclei are classical and start at rest, with no thermal or zero-point motion, which would blur the threshold. The electrons stay in their lowest state without spin, so excited states and doping play no part. The cell as a whole is neutral, though a vacancy and an interstitial in it can take opposite charges. Damage counts as lasting if it's still there at the end, however small the barrier to its healing, so much of it may not survive at room temperature. A stronger kick doesn't always leave more damage, and a narrow window of damage can be missed between the kicks that were tried, or below them.", "tests_of_the_method": "The cell's size, the friction and the rules for ending a trajectory were tested without DFT, on 180 thresholds in eight classical models of Si, diamond, SiC, GaN, CdTe, quartz and MgO, against longer runs in cells of about 4,000 atoms with no friction, and with the damage relaxed in both. Of the thresholds for any damage, 60% were the same and 86% within 20%, but 8% differed by over a factor of 1.5, and those for a vacancy and an interstitial did about as well. In the same models a search in steps of 9.5% found a lower window of damage in a tenth of the cases, a median 30% lower. The PAW files' errors at short range are from two free atoms' energy in r²SCAN, in VASP at 400 eV, less that with all electrons, in PySCF. Of 24 relaxed vacancy–interstitial pairs that were drawn at random (in Al2O3, AlN, GaAs, Ge, MgO, Si3N4, SiC, SiGe, SiO2), and run for 0.5 ps at about 250 K, 24 lasted. ", "lab_check": "In oxides this method missed its check against measurements. It sets r²SCAN's least threshold for a vacancy and an interstitial, over 10 to 16 directions, against one study's least threshold for each atom, as measured by irradiation with electrons: Al in Al2O3, 16.4 against 18 eV (−9%, Radiation Effects 74, 181 (1983)); O in Al2O3, 21.6 against 76 eV (−72%, Radiation Effects 74, 181 (1983)); O in MgO, 19.7 against 49 eV (−60%, J. Chem. Phys. 90, 807 (1989)). Other measurements for O in Al2O3 run from 40 to 90 eV. The median error is 60%, against a pass mark of 25%. Of the 3 pairs whose measured values differ by a factor of 1.5 or more, 3 are in the right order, against a mark of 80%, and the error in their log ratios is 81% of those ratios' size, against a mark of 50%. That is 3 of the 6 atoms that were planned, and the rest were left out for their cost and their little use in chips. Our damage may be among any element and has to last only a picosecond or less, whereas a measurement is put down to one element, and sees only defects that last far longer. The cause of the miss isn't known. These lowest pairs were each run for 0.5 ps at about 280 K and at 890 K. That of O in Al2O3 healed in one of its two runs, but the next lowest, at 23.7 eV, lasted, as did the other two.", "crystal_in_r²SCAN": {"name": "HfO2 (monoclinic baddeleyite structure)", "axes_in_which_directions_are_indexed_Å": {"a": [5.091, 0.0, -0.01], "b": [0.0, 5.159, 0.0], "c": [-0.857, 0.0, 5.198]}, "volume_per_atom_Å³": 11.37, "masses_Da": {"Hf": 178.49, "O": 16.0}, "shortest_distance_between_the_supercell's_images_Å": 13.4, "the_struck_atom's_bonds_Å": {"Hf": [2.03, 2.04, 2.13]}, "the_struck_atom's_Bader_charge": -1.28, "mean_Bader_charges": {"Hf": 2.63, "O": -1.32}}, "direction": {"name": "about 3° off [−1 0 0], 59° from pointing at a bonded neighbour", "unit_vector": [-0.999, -0.041, -0.03], "atoms_near_its_line": [{"element": "Hf", "ahead_Å": 0.82, "aside_Å": 1.97}, {"element": "Hf", "ahead_Å": 1.08, "aside_Å": 1.72}, {"element": "O", "ahead_Å": 2.31, "aside_Å": 1.02}, {"element": "O", "ahead_Å": 2.66, "aside_Å": 1.83}, {"element": "Hf", "ahead_Å": 3.4, "aside_Å": 1.01}]}, "threshold_displacement_energy_in_r²SCAN": {"for_any_lasting_damage": {"eV": 41.0, "between_eV": [39.1, 42.8]}, "for_a_vacancy_and_an_interstitial": {"eV": 41.0, "between_eV": [39.1, 42.8]}, "about": "Each is the middle of the two kicks that it lies between. The second needs an empty site: one that is left over when as many sites as possible are each given an atom of their own, within 0.8 of their shortest bond, or 0.65 for an atom of another element that has a nearer site. The second is usually sought up to three times the first, or 153 eV. The first also counts switched bonds and swapped atoms, if they cost over 0.5 eV. Either counts damage among any of the crystal's elements, and not only the struck one."}, "kicks_tried_in_r²SCAN": [{"kick_eV": 11.9, "outcome": "no damage: the crystal healed", "farthest_move_of_the_struck_atom_Å": 1.66, "most_kinetic_energy_of_another_atom_eV": 2.3, "fs": 86, "steps": 42, "drift_in_energy_as_percent_of_the_kick": 2.9}, {"kick_eV": 14.3, "outcome": "no damage: the crystal healed", "farthest_move_of_the_struck_atom_Å": 1.78, "most_kinetic_energy_of_another_atom_eV": 2.8, "fs": 77, "steps": 44, "drift_in_energy_as_percent_of_the_kick": 2.1}, {"kick_eV": 17.2, "outcome": "no damage: the crystal healed", "farthest_move_of_the_struck_atom_Å": 1.9, "most_kinetic_energy_of_another_atom_eV": 3.2, "fs": 113, "steps": 61, "drift_in_energy_as_percent_of_the_kick": 1.7}, {"kick_eV": 20.6, "outcome": "no damage: the crystal healed", "farthest_move_of_the_struck_atom_Å": 2.02, "most_kinetic_energy_of_another_atom_eV": 3.6, "fs": 131, "steps": 75, "drift_in_energy_as_percent_of_the_kick": 1.3}, {"kick_eV": 24.8, "outcome": "no damage: the crystal healed", "farthest_move_of_the_struck_atom_Å": 2.14, "most_kinetic_energy_of_another_atom_eV": 4.1, "fs": 168, "steps": 104, "drift_in_energy_as_percent_of_the_kick": 1.2}, {"kick_eV": 29.7, "outcome": "no damage: the crystal healed", "farthest_move_of_the_struck_atom_Å": 2.33, "most_kinetic_energy_of_another_atom_eV": 3.9, "fs": 265, "steps": 134, "drift_in_energy_as_percent_of_the_kick": 1.0}, {"kick_eV": 35.7, "outcome": "no damage: the crystal healed", "farthest_move_of_the_struck_atom_Å": 2.38, "most_kinetic_energy_of_another_atom_eV": 5.0, "fs": 201, "steps": 121, "drift_in_energy_as_percent_of_the_kick": 0.8}, {"kick_eV": 39.1, "outcome": "no damage: the crystal healed", "farthest_move_of_the_struck_atom_Å": 3.16, "most_kinetic_energy_of_another_atom_eV": 6.0, "fs": 528, "steps": 211, "drift_in_energy_as_percent_of_the_kick": -0.8}, {"kick_eV": 42.8, "outcome": "damage (empty sites: 1 O; atoms between sites or sharing one: 1 O; atoms that are shifted, but keep their neighbours: 1 O)", "farthest_move_of_the_struck_atom_Å": 2.89, "most_kinetic_energy_of_another_atom_eV": 8.7, "stored_energy_eV": 4.87, "fs": 694, "steps": 256, "drift_in_energy_as_percent_of_the_kick": -0.4}], "course_of_the_weakest_damaging_kick_in_r²SCAN": {"kick_eV": 42.8, "columns": ["fs", "the struck atom's distance from its site, Å", "its kinetic energy, eV", "the cell's potential energy, eV"], "rows": [[2.48, 0.56, 40.47, 2.35], [3.98, 0.88, 37.29, 5.46], [5.53, 1.2, 33.5, 8.95], [8.27, 1.73, 28.79, 12.58], [12.55, 2.4, 8.48, 31.45], [18.43, 2.44, 15.42, 17.36], [27.47, 2.2, 6.64, 19.17], [42.22, 2.34, 5.28, 20.29], [62.42, 2.86, 0.36, 27.92], [94.09, 2.26, 1.49, 28.56], [139.49, 1.28, 0.52, 24.99], [207.73, 1.9, 0.6, 20.25], [311.99, 1.61, 0.18, 19.78], [469.48, 2.36, 0.0, 14.91]], "highest_potential_energy": {"eV": 33.94, "as_percent_of_the_kick": 79, "fs": 13.3, "the_struck_atom's_distance_from_its_site_Å": 2.46}, "most_kinetic_energy_of_another_atom": {"element": "O", "eV": 8.72, "fs": 30.8}, "closest_approaches_Å": {"Hf–Hf": 2.85, "Hf–O": 1.27, "O–O": 1.09}, "error_of_the_PAW_files_for_two_free_atoms_that_close_as_percent_of_the_kick": {"Hf–O": 3.9, "O–O": 0.9}}, "what_it_leaves_in_r²SCAN": {"kick_eV": 42.8, "the_struck_atom_ends": "on another site of its own element, 2.1 Å from its start", "empty_sites": [{"element": "O", "from_the_struck_atom's_site_Å": 0.0}], "atoms_out_of_place": 2, "those_atoms": [{"atom": "another O (number 177)", "moved_Å": 2.3, "nearest_site": "O", "from_that_site_Å": 1.42, "from_the_nearest_empty_site_or_its_periodic_image_Å": 6.47, "neighbours_Å": [["Hf", 2.04], ["Hf", 2.11], ["Hf", 2.18]]}, {"atom": "another O (number 179)", "moved_Å": 0.97, "nearest_site": "O", "from_that_site_Å": 0.97, "from_the_nearest_empty_site_or_its_periodic_image_Å": 7.34, "neighbours_Å": [["Hf", 2.07], ["Hf", 2.1], ["Hf", 2.14]], "note": "It keeps the neighbours that it started with."}], "atoms_that_took_a_like_atom's_site": 2, "stored_energy_eV": 4.87, "stored_as_percent_of_the_kick": 11}, "energies_by_method": {"about": "Single points in VASP, without spin, on the r²SCAN structures from the kick of 42.8 eV, each less the perfect cell's energy in the same method. They show how far the methods agree on the energies behind the threshold, and aren't thresholds themselves.", "potential_energy_of_its_highest_frame": {"r²SCAN": {"eV": 33.94}, "PBEsol": {"eV": 32.86, "percent_over_r²SCAN": -3.2}, "RPBE": {"eV": 33.76, "percent_over_r²SCAN": -0.5}, "HSE06": {"eV": 34.03, "percent_over_r²SCAN": 0.3}, "with_other_settings": {"r²SCAN on four k-points": {"eV": 33.95, "percent_over_r²SCAN": 0.0}, "r²SCAN at 900 eV, with the PAW files Hf_sv_GW, O_h_GW": {"eV": 33.9, "percent_over_r²SCAN": -0.1}}, "the_methods_agree_on_its_sign": true}, "energy_stored_in_the_relaxed_damage": {"r²SCAN": {"eV": 4.87}, "PBEsol": {"eV": 4.7, "percent_over_r²SCAN": -3.5}, "RPBE": {"eV": 4.78, "percent_over_r²SCAN": -1.9}, "HSE06": {"eV": 5.04, "percent_over_r²SCAN": 3.3}, "with_other_settings": {"r²SCAN on four k-points": {"eV": 4.87, "percent_over_r²SCAN": 0.0}, "r²SCAN at 900 eV, with the PAW files Hf_sv_GW, O_h_GW": {"eV": 5.04, "percent_over_r²SCAN": 3.3}}, "the_methods_agree_on_its_sign": true}, "spin": "In r²SCAN, a start from parallel moments on the atoms around the damage finds no lower state with spin."}, "projectiles_from_r²SCAN's_threshold_for_any_damage": {"about": "The least energy with which each could hand a free atom of this element 41.0 eV, in one head-on collision. These aren't a real ion's thresholds: it loses energy on its way in and pushes on several atoms at once, but in a compound can hand on more by way of another element's atom.", "ions_eV": {"H": 184.0, "He": 64.0, "B": 42.6, "F": 41.3, "Ar": 50.2, "As": 70.7, "Xe": 106.0}, "electron_keV": 242.0}, "doubts": ["Some of these results are doubtful; see the notes after them."], "structures": {"about": "Lengths are in Å, positions are Cartesian, and atoms are counted from 0.", "primitive_cell": {"symbols": ["Hf", "Hf", "Hf", "Hf", "O", "O", "O", "O", "O", "O", "O", "O"], "cell": [[5.0915, 0.0, -0.0104], [0.0, 5.1587, 0.0], [-0.8572, 0.0, 5.1976]], "positions": [[0.4599, 0.216, 4.1151], [3.7744, 4.9427, 1.0721], [3.3457, 2.7954, 3.6709], [0.8885, 2.3634, 1.5163], [0.2476, 3.8289, 0.1092], [3.9866, 1.3299, 5.078], [4.4152, 1.2495, 2.4792], [-0.181, 3.9092, 2.708], [2.0543, 0.856, 0.8077], [2.1799, 4.3027, 4.3795], [2.6085, 3.4354, 1.7807], [1.6257, 1.7234, 3.4065]]}, "struck_atom_of_the_primitive_cell": 8, "supercell_in_primitive_vectors": [[2, 0, 2], [1, -1, -2], [2, 2, 0]], "struck_atom_of_the_supercell": {"number": 8, "starts_at": [2.055, 0.856, 0.809]}, "supercell_after_the_kick_of_42.8_eV": {"symbols": ["Hf", "Hf", "Hf", "Hf", "O", "O", "O", "O", "O", "O", "O", "O", "Hf", "Hf", "Hf", "Hf", "O", "O", "O", "O", "O", "O", "O", "O", "Hf", "Hf", "Hf", "Hf", "O", "O", "O", "O", "O", "O", "O", "O", "Hf", "Hf", "Hf", "Hf", "O", "O", "O", "O", "O", "O", "O", "O", "Hf", "Hf", "Hf", "Hf", "O", "O", "O", "O", "O", "O", "O", "O", "Hf", "Hf", "Hf", "Hf", "O", "O", "O", "O", "O", "O", "O", "O", "Hf", "Hf", "Hf", "Hf", "O", "O", "O", "O", "O", "O", "O", "O", "Hf", "Hf", "Hf", "Hf", "O", "O", "O", "O", "O", "O", "O", "O", "Hf", "Hf", "Hf", "Hf", "O", "O", "O", "O", "O", "O", "O", "O", "Hf", "Hf", "Hf", "Hf", "O", "O", "O", "O", "O", "O", "O", "O", "Hf", "Hf", "Hf", "Hf", "O", "O", "O", "O", "O", "O", "O", "O", "Hf", "Hf", "Hf", "Hf", "O", "O", "O", "O", "O", "O", "O", "O", "Hf", "Hf", "Hf", "Hf", "O", "O", "O", "O", "O", "O", "O", "O", "Hf", "Hf", "Hf", "Hf", "O", "O", "O", "O", "O", "O", "O", "O", "Hf", "Hf", "Hf", "Hf", "O", "O", "O", "O", "O", "O", "O", "O", "Hf", "Hf", "Hf", "Hf", "O", "O", "O", "O", "O", "O", "O", "O"], "cell": [[8.4685, 0.0, 10.3744], [6.806, -5.1587, -10.4056], [10.183, 10.3175, -0.0208]], "positions": [[0.48, 0.21, 4.12], [3.81, 4.96, 1.05], [3.37, 2.76, 3.64], [0.79, 2.55, 1.61], [0.19, 3.87, 0.11], [3.99, 1.32, 5.05], [4.43, 1.2, 2.46], [-0.18, 3.92, 2.72], [0.12, 1.31, 0.03], [2.13, 4.21, 4.35], [2.63, 3.33, 1.69], [1.74, 1.54, 3.18], [6.44, 0.22, -1.12], [9.63, 5.01, -4.11], [9.3, 2.81, -1.51], [6.83, 2.39, -3.68], [6.21, 3.85, -5.1], [9.91, 1.33, -0.13], [10.35, 1.25, -2.74], [5.75, 3.93, -2.5], [8.03, 0.89, -4.43], [8.11, 4.21, -0.7], [8.52, 3.48, -3.39], [7.59, 1.71, -1.81], [5.56, 0.19, 4.13], [8.85, 4.89, 1.15], [8.43, 2.76, 3.71], [6.0, 2.36, 1.5], [5.32, 3.77, 0.09], [9.05, 1.3, 5.11], [9.5, 1.22, 2.5], [4.9, 3.87, 2.7], [7.11, 0.8, 0.81], [7.3, 4.34, 4.33], [7.78, 3.27, 1.79], [6.7, 1.71, 3.45], [4.75, 0.21, 9.29], [8.0, 4.97, 6.25], [7.59, 2.82, 8.85], [5.13, 2.37, 6.69], [4.48, 3.82, 5.28], [6.59, -0.66, 9.52], [8.59, 1.22, 7.69], [4.07, 3.92, 7.88], [6.26, 0.82, 6.02], [6.41, 4.34, 9.53], [6.87, 3.43, 6.96], [5.87, 1.78, 8.61], [5.58, 5.41, 4.05], [8.93, 10.12, 1.07], [8.45, 7.97, 3.68], [6.12, 7.5, 1.38], [5.32, 9.05, 0.1], [9.09, 6.5, 5.08], [9.52, 6.42, 2.49], [4.93, 9.06, 2.69], [7.0, 5.68, 1.12], [7.3, 9.5, 4.37], [7.78, 8.63, 1.78], [6.72, 6.96, 3.42], [11.48, 0.23, -1.13], [14.81, 4.96, -4.15], [14.37, 2.81, -1.56], [11.91, 2.39, -3.71], [11.26, 3.86, -5.09], [15.01, 1.35, -0.14], [15.45, 1.26, -2.74], [10.84, 3.91, -2.48], [13.08, 0.85, -4.42], [13.21, 4.31, -0.85], [13.64, 3.44, -3.46], [12.65, 1.74, -1.82], [10.62, 0.21, 4.12], [13.95, 4.93, 1.02], [13.51, 2.8, 3.65], [11.05, 2.37, 1.51], [10.46, 3.83, 0.12], [14.16, 1.35, 5.07], [14.58, 1.24, 2.46], [10.0, 3.9, 2.73], [12.21, 0.87, 0.77], [12.36, 4.29, 4.39], [12.76, 3.45, 1.77], [11.8, 1.71, 3.4], [9.71, 0.05, 9.15], [13.1, 4.93, 6.28], [12.66, 2.79, 8.86], [10.2, 2.35, 6.73], [9.58, 3.82, 5.32], [13.29, 1.28, 10.26], [13.74, 1.26, 7.66], [9.14, 3.91, 7.91], [11.37, 0.87, 6.0], [11.5, 4.31, 9.54], [11.91, 3.42, 6.97], [10.92, 1.67, 8.65], [11.48, 5.4, -1.11], [14.81, 10.12, -4.13], [14.38, 7.95, -1.56], [11.92, 7.51, -3.7], [11.28, 8.98, -5.12], [15.05, 6.48, -0.16], [15.46, 6.44, -2.75], [10.82, 9.03, -2.57], [13.12, 6.04, -4.41], [13.19, 9.53, -0.71], [13.62, 8.65, -3.38], [12.69, 6.9, -1.8], [10.65, 5.38, 4.12], [14.18, 10.0, 1.08], [13.52, 7.95, 3.65], [11.07, 7.53, 1.5], [10.5, 8.99, 0.12], [14.16, 6.45, 5.02], [14.61, 6.41, 2.42], [10.04, 9.09, 2.7], [12.27, 6.08, 0.76], [12.33, 9.4, 4.41], [12.77, 8.74, 1.8], [11.84, 6.86, 3.36], [9.8, 5.39, 9.29], [13.12, 10.09, 6.25], [12.73, 7.96, 8.86], [10.23, 7.54, 6.71], [9.59, 9.01, 5.3], [13.25, 6.45, 10.25], [13.77, 6.45, 7.65], [9.14, 9.08, 7.87], [11.41, 6.05, 5.99], [11.49, 9.41, 9.56], [11.92, 8.64, 6.99], [10.96, 6.89, 8.59], [15.74, 0.25, 4.11], [19.08, 4.92, 1.04], [18.65, 2.8, 3.62], [16.17, 2.36, 1.48], [15.52, 3.84, 0.07], [19.26, 1.33, 5.02], [19.71, 1.24, 2.43], [15.08, 3.87, 2.64], [17.3, 0.81, 0.8], [17.41, 4.22, 4.37], [17.86, 3.45, 1.75], [16.92, 1.69, 3.35], [16.62, 5.36, -1.14], [19.92, 10.1, -4.18], [19.5, 7.95, -1.57], [17.04, 7.54, -3.72], [16.37, 9.01, -5.11], [20.17, 6.5, -0.17], [20.58, 6.42, -2.77], [15.96, 9.08, -2.51], [18.26, 6.11, -4.5], [18.31, 9.43, -0.85], [18.74, 8.64, -3.44], [17.81, 6.85, -1.88], [15.75, 5.36, 4.0], [19.06, 10.1, 1.04], [18.64, 7.92, 3.62], [16.23, 7.45, 1.45], [15.56, 8.95, 0.07], [19.28, 6.48, 5.03], [19.72, 6.41, 2.42], [15.16, 9.01, 2.67], [17.4, 6.04, 0.68], [17.4, 9.35, 4.4], [17.89, 8.61, 1.75], [17.0, 6.76, 3.21], [14.99, 5.45, 9.33], [18.14, 10.03, 6.27], [17.4, 7.75, 8.91], [15.3, 7.43, 6.6], [14.65, 8.97, 5.25], [18.36, 6.44, 10.28], [18.9, 6.41, 7.65], [14.27, 9.08, 7.86], [16.59, 6.22, 5.62], [15.62, 7.4, 9.83], [16.92, 8.58, 7.04], [16.37, 6.19, 7.98], [20.82, 5.36, 4.07], [24.09, 10.16, 1.01], [23.67, 7.95, 3.66], [21.27, 7.52, 1.46], [20.63, 9.0, 0.06], [24.38, 6.5, 5.04], [24.76, 6.45, 2.47], [20.2, 9.06, 2.67], [22.5, 6.06, 0.76], [22.53, 9.47, 4.36], [22.99, 8.62, 1.75], [21.98, 6.89, 3.37]]}}, "notes_on_the_results": {"doubts": ["At 39.1 eV a Hf–O distance fell to 1.29 Å, where these PAW files put two free atoms' energy 1.4 eV (4% of the kick) over that with all electrons.", "At 42.8 eV a Hf–O distance fell to 1.27 Å, where these PAW files put two free atoms' energy 1.7 eV (4% of the kick) over that with all electrons."]}, "run_times": ["r²SCAN relaxation of the crystal's own cell in VASP (12 atoms): 1,256 s on 16 vCPUs (AMD EPYC).", "r²SCAN relaxation in VASP (192 atoms): 913 s on 32 vCPUs (AMD EPYC).", "a leg of a r²SCAN trajectory in VASP, 18 runs (192 atoms): 2,536 to 7,675 s each on 32 vCPUs (AMD EPYC, Intel Xeon).", "r²SCAN relaxation after a trajectory, in VASP (192 atoms): 1,087 s on 32 vCPUs (AMD EPYC).", "single points in VASP (r²SCAN, PBEsol, RPBE), 3 runs (192 atoms): 326 to 399 s each on 32 vCPUs (AMD EPYC, Intel Xeon).", "single point in VASP (r²SCAN), 7 runs (192 atoms): 334 to 1,791 s each on 32 vCPUs (AMD EPYC, Intel Xeon).", "single points in VASP (r²SCAN, HSE06), 3 runs (192 atoms): 2,061 to 3,612 s each on 32 vCPUs (AMD EPYC, Intel Xeon).", "r²SCAN single point in VASP, with Bader's charges by critic2 (192 atoms): 284 s on 32 vCPUs (AMD EPYC)."]}